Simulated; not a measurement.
{"formula": "Rb2VCl4F", "space_group": "P4/mmm", "property": "altermagnetism and spin splitting", "method": {"name": "r²SCAN+U+rVV10 (U = 1 eV on V)", "program": "dft", "known_error": "Its classing of a given order agreed with a second analysis for all 137 antiferromagnets in our tests, so it is as sure as the calculated order and structure."}, "notes": ["The remaining notes are on the crystal's structure and ground state.", "In our tests on five chlorides and bromides, the gap in r²SCAN with a U was up to 1.5 eV too narrow. We have tested no fluoride, whose gap may be several eV too narrow.", "r²SCAN+U+rVV10 can choose the wrong magnetic order, or give one to a crystal that really has none."], "structure": {"cell": {"a": 7.422, "c": 3.971}, "sites": [["Rb", "2e", 0, 0.5, 0.5], ["V", "1a", 0, 0, 0], ["Cl", "4j", 0.2276, 0.2276, 0], ["F", "1b", 0, 0, 0.5]], "relaxed_in": "r²SCAN+U+rVV10 (U = 1 eV on V)", "starting_structure": "a calculated one, made by putting other elements into a structure from the Materials Project or the Crystallography Open Database and relaxing it with the learned potential PET-OMat"}, "values": {"is_altermagnet": false, "largest_spin_moment_within_a_sphere_μB": 1.55}, "ground_state": {"method": "r²SCAN+U+rVV10", "program": "dft", "energy_above_hull_meV_per_atom": 1, "magnetic_order": "antiferromagnetic"}, "notes_on_the_results": {"notes": ["In the calculated order, spins are opposed in all of the V–V pairs at 3.97 Å. The real crystal's pattern can be another.", "It isn't an altermagnet, since a translation takes one spin's atoms to the other's, which makes the two spins' bands the same at every k-point. None of the orders that were searched is one."]}}